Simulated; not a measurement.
{"formula": "C13H19NO3", "space_group": "P-1", "property": "effective masses", "method": {"name": "r²SCAN+rVV10 without spin–orbit coupling or phonons, as the bare bands' conductivity masses, averaged over each edge's carriers at 300 K", "program": "The DFT code and BoltzTraP2 26.3.1"}, "notes": ["A carrier's mass is the harmonic mean over directions.", "The distance to the next band is the least at one k-point, among the states within 0.1 eV of the edge.", "Values are capped at 50 mₑ. A heavier mass is only rough, and the interpolation's noise can make it far too light.", "Coordinates of k are in the reciprocal axes of the conventional cell.", "The remaining notes are on the crystal's structure and ground state.", "In a crystal of molecules, the gap in r²SCAN+rVV10 was typically 35 to 45% narrower than by G₀W₀ in our tests."], "caution": "Some of these results are doubtful; see the notes after them.", "values": {"electron_mass_mₑ": 4.0, "electron_masses_by_direction_mₑ": {"at 9° from a": 1.8, "at 11° from the normal to the ac plane": 5.5, "normal to the ab plane": "over 50"}, "electron_density_of_states_mass_mₑ": 4.2, "effective_density_of_conduction_states_at_300_K_per_cm3": 2.2e+20, "conduction_bottom_at": "zone-boundary point k = (0.5, −0.5, 0)", "distance_to_the_next_conduction_band_eV": 0.03, "hole_mass_mₑ": 10, "hole_masses_by_direction_mₑ": {"at 10° from the normal to the ac plane": 4.0, "at 7° from a": 22, "normal to the ab plane": "over 50"}, "hole_density_of_states_mass_mₑ": 9.9, "effective_density_of_valence_states_at_300_K_per_cm3": 7.8e+20, "valence_top_at": "zone-boundary point k = (0.5, 0, 0)", "distance_to_the_next_valence_band_eV": 0.02}, "structure": {"cell": {"a": 5.22, "b": 10.34, "c": 10.993, "alpha": 94.3, "beta": 102.14, "gamma": 102.64}, "sites": [["C", "2i", 0.0201, 0.4178, 0.3152], ["C", "2i", 0.0651, 0.5683, 0.3418], ["C", "2i", 0.1964, 0.7574, 0.0688], ["C", "2i", 0.216, 0.8934, 0.0888], ["C", "2i", 0.2572, 0.6463, 0.7676], ["C", "2i", 0.3278, 0.0701, 0.7897], ["C", "2i", 0.3322, 0.1456, 0.4715], ["C", "2i", 0.3421, 0.6361, 0.4241], ["C", "2i", 0.3489, 0.2063, 0.8068], ["C", "2i", 0.3811, 0.7859, 0.457], ["C", "2i", 0.4159, 0.7061, 0.1226], ["C", "2i", 0.4539, 0.9814, 0.1577], ["C", "2i", 0.4638, 0.126, 0.1705], ["H", "2i", 0.0435, 0.3739, 0.4033], ["H", "2i", 0.0397, 0.6099, 0.2525], ["H", "2i", 0.0919, 0.4084, 0.6139], ["H", "2i", 0.0441, 0.9312, 0.0488], ["H", "2i", 0.1448, 0.2806, 0.052], ["H", "2i", 0.1745, 0.3946, 0.2692], ["H", "2i", 0.1255, 0.8242, 0.7934], ["H", "2i", 0.1413, 0.0058, 0.7332], ["H", "2i", 0.1878, 0.1572, 0.5282], ["H", "2i", 0.182, 0.2474, 0.7656], ["H", "2i", 0.2386, 0.8035, 0.5131], ["H", "2i", 0.2381, 0.5224, 0.0552], ["H", "2i", 0.2863, 0.6025, 0.8557], ["H", "2i", 0.2776, 0.189, 0.385], ["H", "2i", 0.3083, 0.0388, 0.4463], ["H", "2i", 0.3302, 0.8303, 0.3703], ["H", "2i", 0.3757, 0.5893, 0.5106], ["H", "2i", 0.4155, 0.6279, 0.7223], ["H", "2i", 0.4964, 0.6181, 0.3753], ["O", "2i", 0.0294, 0.3309, 0.0014], ["O", "2i", 0.2532, 0.1683, 0.1485], ["O", "2i", 0.4068, 0.5742, 0.1096], ["N", "2i", 0.2923, 0.7897, 0.7915]], "relaxed_in": "r²SCAN+rVV10", "starting_structure": "a measured one from the Crystallography Open Database"}, "ground_state": {"method": "r²SCAN+rVV10", "program": "dft", "energy_above_hull_meV_per_atom": 111, "magnetic_order": "none"}, "notes_on_the_results": {"notes": ["Electrons, whose edge lies at the zone-boundary point k = (0.5, −0.5, 0): 1.79 mₑ at 9° from a, 5.53 at 11° from the normal to the ac plane and 190 normal to the ab plane, with a harmonic mean of 4.04. Their density-of-states mass, with all bands and valleys, is 4.24 mₑ. At the edge's own wavevector, the next band lies 0.09 eV higher. Among the states within 0.1 eV of the edge, that vertical distance falls to about 0.03 eV.", "Holes, whose edge lies at the zone-boundary point k = (0.5, 0, 0): 3.95 mₑ at 10° from the normal to the ac plane, 22.0 at 7° from a and 1800 normal to the ab plane, with a harmonic mean of 10.0. Their density-of-states mass, with all bands and valleys, is 9.87 mₑ. At the edge's own wavevector, the next band lies 0.28 eV lower. Among the states within 0.1 eV of the edge, that vertical distance falls to about 0.02 eV.", "HSE06 puts the valence top at zone-boundary point k = (0.5, 0, −0.5), so the holes' masses may differ from these."], "on_the_method": {"known_error": "We have no test on crystals of molecules or on bands as narrow as its electrons' and holes', whose masses depend strongly on the functional, and whose real carriers often hop as small polarons."}}, "run_times": {"this_property": ["r²SCAN+rVV10 single point with band energies, 6 runs (72 atoms, 20 k-points): from 35 s (bands at 50 k-points) to 81 s (bands at 320 k-points) on 16 vCPUs (Intel Xeon), summing to 5.3 min.", "BoltzTraP2, band interpolation and Boltzmann transport (72 atoms, 4 bands, 602 irreducible k-points): 23 s on 4 vCPUs (AMD EPYC).", "Together these used 87 vCPU-minutes."]}}